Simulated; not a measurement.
{"molecule": "Ti(OMe)4(OMe2)", "what": "How (dimethyl ether)tetramethoxotitanium ionises, takes up an electron and breaks into ions, in the gas", "formula": "C6H18O5Ti", "ligands": {"OMe": "methoxo", "OMe2": "dimethyl ether"}, "about": "Each species is calculated as one molecule in vacuum, in its lowest form found. Molecules are chosen to fill series, and some have never been made.", "series": ["The ions of M(OMe)4(OMe2), in the gas", "The ions of Ti(OMe2)X4, in the gas", "The ions of Ti(OMe)4L (L neutral), in the gas", "Ions by the loss of OMe from M(OMe)4(OMe2), in the gas", "Ions by the loss of X from Ti(OMe2)X4, in the gas", "Ions by the loss of OMe from Ti(OMe)4L (L neutral), in the gas", "Ions by the loss of OMe2 from M(OMe)4(OMe2), in the gas", "Ions by the loss of OMe2 from Ti(OMe2)X4, in the gas", "Ions by the loss of L from Ti(OMe)4L (L neutral), in the gas"], "method": {"program": "PySCF 2.15.1, with density fitting. Our own code converges most of its orbitals, by direct minimisation, moves the atoms, and does some of its sums in a faster order.", "structures": "Relaxed in ωB97X-D3(BJ) and def2-TZVP (def2-SVP on C and H past 12 atoms), with core potentials beyond Kr, and with diffuse s and p functions for an anion. Differences of its forces gave the harmonic vibrations. Hirshfeld's charges and spins rest on spherical, spin-restricted Hartree–Fock atoms in their ground configurations, with fractional fillings.", "search": "A neutral's shapes, conformers and spins were searched with the learned potential OrbMol-v2, and then with DFT. Each ion was relaxed in its likely spins, first in def2-SVP, from the neutral's structure, from forms that the potential proposed and, with up to 8 atoms, from stretched and bent ones. It's the lowest form that any start reached, even if its bonds changed. Other isomers weren't searched for, and may lie lower. For Ti(OMe)3(OMe2)⁻, a low form with other bonds that the search had passed over was then tried in ωB97M-V. Whatever its spin, such a further form is given only if, with the shared terms, it's over 0.05 eV below the first in ωB97M-V, and below it in another functional too.", "energies": "Differences of single points on those structures, with all electrons and scalar relativity (X2C), in x2c-TZVPPall with diffuse s, p and d functions (on H, x2c-TZVPall with a diffuse s). Each electronic state is the lowest found in ωB97X-D3(BJ), and the other methods start from it. Open shells are unrestricted, and so is a singlet where that was found to lower it. The main method is ωB97M-V, whose VV10 term is added after convergence, and B2GP-PLYP is a double hybrid. Each species has the spin that is lowest in ωB97M-V, unless all three other functionals put another lower. PBE0, and r²SCAN more so, tend to spread a hole or an extra electron too widely, which makes such ions too stable. An anion counts only if it holds its electron, in ωB97M-V and at its own structure, since the energy of one that doesn't depends on the basis.", "shared_terms": "Every method's value includes the same spin–orbit shift, from two-component X2C with Boettger's screening, in a split-valence basis, with 30% exact and 70% non-collinear Slater exchange, whose spin part is scaled where a transition metal's spin would otherwise change. In tests that scaling itself lowered a state by up to 0.14 eV (2% of an ionisation energy), and which states had it isn't recorded. The shift can also miss much of a degenerate level's lowering, which matters most in small radicals of heavy metals. Adiabatic values and thresholds are for 0 K, with the same unscaled zero-point energies. Vertical ones have none. An affinity is positive where the anion lies below the neutral.", "neutrals_whose_search_was_refined_in_PBE0-D3(BJ)_in_dft": ["Ti(OMe)4(OMe2)", "OCH3", "Ti(OMe)4", "Me2O"]}, "checks_against_measurements": ["On 24 measured vertical ionisation energies of transition metals' compounds (d⁰ and d¹⁰ halides and oxides, metallocenes and two carbonyls), ωB97M-V is off by a mean of 0.22 eV (2.3%), which passes the limit of 5% that was set beforehand, as do its trends. It had no case like this one, so this counts as unchecked.", "On 23 measured adiabatic ionisation energies of transition metals' compounds (small oxides, carbonyls, Cp compounds and three monofluorides), ωB97M-V is off by a mean of 0.22 eV (2.9%), which passes the limit of 5% that was set beforehand, as do its trends. It had no case like this one, so this counts as unchecked.", "On 36 measured adiabatic electron affinities of transition metals' compounds (mostly oxides and carbonyls, with only two halides), ωB97M-V is off by a mean of 0.20 eV (9.8%), which passes the limit of 12% that was set beforehand, as do its trends. It had no case like this one, so this counts as unchecked.", "On 14 measured vertical detachment energies (two thirds of them of metal halides' closed-shell anions), ωB97M-V is off by a mean of 0.13 eV (2.7%), but that is too few to judge. It gave no value for 1 more. Its mean signed error is -2.0%, and its largest is 0.22 eV. Its differences between related molecules are 17% off, and 5 of the 5 that are clearly not zero have the right sign. The other methods' mean errors are PBE0-D3(BJ) 11.1% on 14, r²SCAN-D4 15.0% on 14, B2GP-PLYP-D3(BJ) 5.4% on 14, CCSD(T) 1.2% on 14.", "On 16 measured thresholds of dissociative ionisation (of halomethanes, three hydrides and three carbonyls), ωB97M-V is off by a mean of 0.25 eV (2.1%), which passes the limit of 3% that was set beforehand, as do its trends. It had no case like this one, so this counts as unchecked.", "Vertical affinities and the other thresholds have no check of their own."], "check_of_the_search": "120 of these molecules, of up to 25 atoms, were drawn at random and calculated again from other starts, with twice the search. Of 63 main-group ones, 59 kept their ionisation energies and adiabatic affinity within 0.05 eV (about 0.5% of an ionisation energy), and in 1 a value changed by over 0.2 eV or only one search found the ion. Of 57 with a transition metal, 54 kept their ionisation energies and adiabatic affinity within 0.05 eV (about 0.5% of an ionisation energy), and in none a value changed by over 0.2 eV or only one search found the ion.", "check_in_a_second_code": "Psi4 1.11 repeated ωB97M-V's single points for 56 small molecules drawn at random, from its own first guess and with no search for the electronic state. Of 99 adiabatic ionisation energies and affinities, 88 agree within 0.02 eV (about 0.2% of an ionisation energy, or 1% of an affinity), and 9 differ by over 0.1 eV. In 8 of those Psi4's total energies are the higher, as they would be if it stopped in a higher state. The median difference is 0.3 meV. ", "doubts": ["For 53 smaller compounds of Ti(IV), ωB97M-V's adiabatic affinities were a median 0.24 eV (14%) above CCSD(T)'s, its covalent bond energies 0.31 eV (8%) below, and its thresholds of attachment 0.37 eV (15%) below. The double hybrid's medians were within about 0.1 eV."], "ionisation": {"vertical_ionisation_energy": {"eV": {"ωB97M-V": 9.3, "PBE0-D3(BJ)": 8.82, "r²SCAN-D4": 8.4, "B2GP-PLYP-D3(BJ)": 9.28}, "agreement": "They agree on its sign, and span 0.90 eV (10% of ωB97M-V's).", "of_which_eV": {"spin–orbit": 0.0}}, "adiabatic_ionisation_energy": {"eV": {"ωB97M-V": 8.14, "PBE0-D3(BJ)": 7.96, "r²SCAN-D4": 7.88, "B2GP-PLYP-D3(BJ)": 8.11}, "agreement": "They agree on its sign, and span 0.26 eV (3% of ωB97M-V's).", "of_which_eV": {"zero-point": -0.05, "spin–orbit": 0.0}}, "the_ion's_relaxation_from_the_neutral's_structure_in_ωB97M-V_eV": -1.11, "the_orbital_that_is_emptied_in_ωB97M-V": {"percent_on": {"O 2p": 80, "H 1s": 13, "C 2p": 5}, "rms_radius_Å": 2.1, "without_that_electron_it_is_a": "doublet"}}, "attachment": {"adiabatic_electron_affinity": {"eV": {"ωB97M-V": 0.51, "PBE0-D3(BJ)": 0.31, "r²SCAN-D4": 0.02, "B2GP-PLYP-D3(BJ)": 0.16}, "agreement": "They leave its sign open, as one is within 0.05 eV of zero, and span 0.49 eV (96% of ωB97M-V's).", "of_which_eV": {"zero-point": 0.11, "spin–orbit": 0.0}}, "anion's_vertical_detachment_energy": {"eV": {"ωB97M-V": 1.25, "PBE0-D3(BJ)": 1.02, "r²SCAN-D4": 0.62, "B2GP-PLYP-D3(BJ)": 0.85}, "agreement": "They agree on its sign, and span 0.63 eV (50% of ωB97M-V's).", "of_which_eV": {"spin–orbit": 0.0}}, "the_extra_electron's_orbital_in_the_relaxed_anion_in_ωB97M-V": {"percent_on": {"Ti 3d": 84, "O 2p": 7, "beyond the free atoms' filled and partly filled shells": 5}, "rms_radius_Å": 1.2, "without_that_electron_it_is_a": "singlet"}, "notes": ["At the neutral's structure, Ti(OMe)4(OMe2)⁻ isn't bound in these calculations, so no vertical affinity is given."]}, "breaking": {"a_threshold_is": "The least energy that an electron has to bring, for two parts at rest in their lowest forms. An ion can appear later than that, since no barrier or rate of breaking is calculated, and attachment happens only at the molecule's resonances, which aren't calculated either. A negative threshold means that the step gives out energy. To break a bond into neutrals or an ion pair, an electron usually has to excite the molecule first, which can take several eV more than the energy given. Only the breaks that are listed were calculated, and another, such as one within a ligand or the loss of H2 or HX, may need less.", "breaks": [{"parts": [{"species": "Ti(OMe)3(OMe2)", "name": "(dimethyl ether)trimethoxotitanium", "spins": {"Ti(OMe)3(OMe2)": "doublet", "Ti(OMe)3(OMe2)⁺": "singlet", "Ti(OMe)3(OMe2)⁻": "singlet"}, "in_ωB97M-V_eV": {"adiabatic ionisation energy": 5.07, "adiabatic electron affinity, to Ti(OMe)3(OMe2)⁻ (as loosely held pieces)": -0.1}, "notes": ["Ti(OMe)3(OMe2)⁻ has 1 stretched or broken Ti–O bond (4.67 Å). Without the long bond, its pieces are C3H9O3Ti (Hirshfeld charge -0.93) and C2H6O (Hirshfeld charge -0.07).", "In the search's def2-SVP, the lowest form with the neutral's bonds is a triplet 0.1 eV higher, which may not be a minimum.", "In ωB97M-V the form found of Ti(OMe)3(OMe2)⁻ lies 0.48 eV above Ti(OMe)4⁻ and CH3, which were calculated separately, so it's at best metastable, and a loose complex of those would be lower."]}, {"species": "OCH3", "name": "methoxy radical", "spins": {"OCH3": "doublet", "OCH3⁺": "singlet", "OCH3⁻": "singlet"}, "in_ωB97M-V_eV": {"adiabatic ionisation energy, to OCH3⁺ (rearranged)": 7.17, "adiabatic electron affinity": 1.46}, "notes": ["OCH3⁺ has 1 stretched or broken C–H bond (1.89 Å) and 1 new O–H contact at a bonding distance (0.98 Å).", "In the search's def2-SVP, the lowest form with the neutral's bonds is a triplet 3.5 eV higher, which may not be a minimum."]}], "thresholds": [{"bond dissociation energy at 0 K": "Ti(OMe)4(OMe2) → Ti(OMe)3(OMe2) + OCH3", "eV": {"ωB97M-V": 3.75, "PBE0-D3(BJ)": 3.73, "r²SCAN-D4": 4.11, "B2GP-PLYP-D3(BJ)": 4.09}, "agreement": "They agree on its sign, and span 0.38 eV (10% of ωB97M-V's).", "of_which_eV": {"zero-point": -0.2, "spin–orbit": 0.0}}, {"dissociative ionisation": "e⁻ + Ti(OMe)4(OMe2) → Ti(OMe)3(OMe2)⁺ + OCH3 + 2 e⁻", "eV": {"ωB97M-V": 8.83, "PBE0-D3(BJ)": 8.64, "r²SCAN-D4": 8.71, "B2GP-PLYP-D3(BJ)": 8.75}, "agreement": "They agree on its sign, and span 0.19 eV (2% of ωB97M-V's).", "of_which_eV": {"zero-point": -0.13, "spin–orbit": 0.0}, "dissociation_energy_of_Ti(OMe)4(OMe2)⁺_into_these_in_ωB97M-V_eV": 0.69}, {"dissociative ionisation": "e⁻ + Ti(OMe)4(OMe2) → Ti(OMe)3(OMe2) + OCH3⁺ (rearranged) + 2 e⁻", "eV": {"ωB97M-V": 10.93, "PBE0-D3(BJ)": 11.1, "r²SCAN-D4": 11.55, "B2GP-PLYP-D3(BJ)": 11.26}, "agreement": "They agree on its sign, and span 0.62 eV (6% of ωB97M-V's).", "of_which_eV": {"zero-point": -0.09, "spin–orbit": 0.0}, "dissociation_energy_of_Ti(OMe)4(OMe2)⁺_into_these_in_ωB97M-V_eV": 2.79}, {"dissociative attachment": "e⁻ + Ti(OMe)4(OMe2) → Ti(OMe)3(OMe2)⁻ (as loosely held pieces) + OCH3", "eV": {"ωB97M-V": 3.85, "PBE0-D3(BJ)": 3.94, "r²SCAN-D4": 4.22, "B2GP-PLYP-D3(BJ)": 4.31}, "agreement": "They agree on its sign, and span 0.46 eV (12% of ωB97M-V's).", "of_which_eV": {"zero-point": -0.29, "spin–orbit": 0.0}, "dissociation_energy_of_Ti(OMe)4(OMe2)⁻_into_these_in_ωB97M-V_eV": 4.36}, {"dissociative attachment": "e⁻ + Ti(OMe)4(OMe2) → Ti(OMe)3(OMe2) + OCH3⁻", "eV": {"ωB97M-V": 2.29, "PBE0-D3(BJ)": 2.36, "r²SCAN-D4": 2.73, "B2GP-PLYP-D3(BJ)": 2.59}, "agreement": "They agree on its sign, and span 0.44 eV (19% of ωB97M-V's).", "of_which_eV": {"zero-point": -0.23, "spin–orbit": 0.0}, "dissociation_energy_of_Ti(OMe)4(OMe2)⁻_into_these_in_ωB97M-V_eV": 2.8}, {"ion pair": "e⁻ + Ti(OMe)4(OMe2) → Ti(OMe)3(OMe2)⁺ + OCH3⁻ + e⁻", "eV": {"ωB97M-V": 7.37, "PBE0-D3(BJ)": 7.26, "r²SCAN-D4": 7.32, "B2GP-PLYP-D3(BJ)": 7.25}, "agreement": "They agree on its sign, and span 0.12 eV (2% of ωB97M-V's).", "of_which_eV": {"zero-point": -0.16, "spin–orbit": 0.0}}]}, {"parts": [{"species": "Ti(OMe)4", "name": "tetramethoxotitanium", "spins": {"Ti(OMe)4": "singlet", "Ti(OMe)4⁺": "doublet", "Ti(OMe)4⁻": "doublet"}, "in_ωB97M-V_eV": {"adiabatic ionisation energy": 8.85, "adiabatic electron affinity": 0.5}}, {"species": "Me2O", "name": "dimethyl ether", "spins": {"Me2O": "singlet", "Me2O⁺": "doublet"}, "in_ωB97M-V_eV": {"adiabatic ionisation energy": 9.73}, "notes": ["No form of Me2O⁻ was found that holds its electron and lies less than 1 eV above Me2O, in ωB97X-D3(BJ) and without zero-point energy."]}], "thresholds": [{"bond dissociation energy at 0 K": "Ti(OMe)4(OMe2) → Ti(OMe)4 + Me2O", "eV": {"ωB97M-V": 0.38, "PBE0-D3(BJ)": 0.29, "r²SCAN-D4": 0.37, "B2GP-PLYP-D3(BJ)": 0.39}, "agreement": "They agree on its sign, and span 0.10 eV (26% of ωB97M-V's).", "of_which_eV": {"zero-point": -0.08, "spin–orbit": 0.0}}, {"dissociative ionisation": "e⁻ + Ti(OMe)4(OMe2) → Ti(OMe)4⁺ + Me2O + 2 e⁻", "eV": {"ωB97M-V": 9.23, "PBE0-D3(BJ)": 8.98, "r²SCAN-D4": 8.93, "B2GP-PLYP-D3(BJ)": 9.21}, "agreement": "They agree on its sign, and span 0.30 eV (3% of ωB97M-V's).", "of_which_eV": {"zero-point": -0.13, "spin–orbit": 0.0}, "dissociation_energy_of_Ti(OMe)4(OMe2)⁺_into_these_in_ωB97M-V_eV": 1.1}, {"dissociative ionisation": "e⁻ + Ti(OMe)4(OMe2) → Ti(OMe)4 + Me2O⁺ + 2 e⁻", "eV": {"ωB97M-V": 10.12, "PBE0-D3(BJ)": 9.88, "r²SCAN-D4": 9.84, "B2GP-PLYP-D3(BJ)": 10.21}, "agreement": "They agree on its sign, and span 0.37 eV (4% of ωB97M-V's).", "of_which_eV": {"zero-point": -0.18, "spin–orbit": 0.0}, "dissociation_energy_of_Ti(OMe)4(OMe2)⁺_into_these_in_ωB97M-V_eV": 1.98}, {"dissociative attachment": "e⁻ + Ti(OMe)4(OMe2) → Ti(OMe)4⁻ + Me2O", "eV": {"ωB97M-V": -0.12, "PBE0-D3(BJ)": -0.03, "r²SCAN-D4": 0.33, "B2GP-PLYP-D3(BJ)": 0.24}, "agreement": "They disagree on its sign, and span 0.45 eV (375% of ωB97M-V's).", "of_which_eV": {"zero-point": -0.19, "spin–orbit": 0.0}, "dissociation_energy_of_Ti(OMe)4(OMe2)⁻_into_these_in_ωB97M-V_eV": 0.39}, {"ion pair": "e⁻ + Ti(OMe)4(OMe2) → Ti(OMe)4⁻ + Me2O⁺ + e⁻", "eV": {"ωB97M-V": 9.62, "PBE0-D3(BJ)": 9.56, "r²SCAN-D4": 9.79, "B2GP-PLYP-D3(BJ)": 10.06}, "agreement": "They agree on its sign, and span 0.50 eV (5% of ωB97M-V's).", "of_which_eV": {"zero-point": -0.29, "spin–orbit": 0.0}}]}], "notes": ["In ωB97M-V the lowest dissociative ionisation here is e⁻ + Ti(OMe)4(OMe2) → Ti(OMe)3(OMe2)⁺ + OCH3 + 2 e⁻, at 8.83 eV. It's the lowest in the other methods too.", "In ωB97M-V the lowest dissociative attachment here is e⁻ + Ti(OMe)4(OMe2) → Ti(OMe)4⁻ + Me2O, at -0.12 eV. It's the lowest in the other methods too."]}, "structures": [{"species": "Ti(OMe)4(OMe2)", "spin": "singlet", "in_ωB97X-D3(BJ)": {"parts": [{"part": "Ti", "count": 1, "Hirshfeld_charge_e": 0.6}, {"part": "OMe", "count": 1, "distances_Å": {"Ti–O": 1.833}, "Hirshfeld_charge_e": -0.21}, {"part": "OMe", "count": 2, "distances_Å": {"Ti–O": 1.819}, "Hirshfeld_charge_e": -0.19}, {"part": "OMe", "count": 1, "distances_Å": {"Ti–O": 1.801}, "Hirshfeld_charge_e": -0.17}, {"part": "OMe2", "count": 1, "distances_Å": {"Ti–O": 2.361}, "Hirshfeld_charge_e": 0.17}], "angles_degrees": {"O–Ti–O": [80, 81, 99, 117, 118, 179]}, "zero_point_energy_eV": 6.821, "atoms_Å": "Ti 0.000 0.000 0.000; C -2.605 -1.372 -0.340; O -1.797 -0.333 0.146; H -3.338 -0.981 -1.070; H -2.002 -2.153 -0.836; H -3.167 -1.841 0.489; C 1.823 -1.448 1.825; O 1.031 -0.347 1.458; H 2.843 -1.111 2.079; H 1.396 -1.950 2.712; H 1.888 -2.183 1.004; C 1.436 2.404 -0.995; O 0.505 1.357 -1.102; H 1.155 3.228 -1.675; H 2.449 2.062 -1.274; H 1.475 2.800 0.035; C 0.957 -1.557 -2.344; O 0.474 -1.395 -1.036; H 1.124 -0.576 -2.823; H 0.232 -2.128 -2.952; H 1.910 -2.115 -2.332; C -1.013 1.481 2.689; O -0.659 1.819 1.352; C -1.643 2.647 0.740; H -1.143 2.399 3.288; H -0.192 0.878 3.093; H -1.948 0.894 2.698; H -2.615 2.128 0.712; H -1.309 2.844 -0.286; H -1.736 3.596 1.297"}}, {"species": "Ti(OMe)4(OMe2)⁺", "spin": "doublet", "⟨S²⟩_in_ωB97M-V": 0.75, "starts_relaxed": {"by the learned potential": 39, "by DFT": 4}, "in_ωB97X-D3(BJ)": {"parts": [{"part": "Ti", "count": 1, "Hirshfeld_charge_e": 0.62, "Hirshfeld_spin": -0.01}, {"part": "OMe", "count": 1, "distances_Å": {"Ti–O": 1.77}, "Hirshfeld_charge_e": -0.09, "Hirshfeld_spin": 0.04}, {"part": "OMe", "count": 1, "distances_Å": {"Ti–O": 1.756}, "Hirshfeld_charge_e": -0.07, "Hirshfeld_spin": 0.01}, {"part": "OMe", "count": 1, "distances_Å": {"Ti–O": 1.77}, "Hirshfeld_charge_e": -0.08, "Hirshfeld_spin": 0.01}, {"part": "OMe", "count": 1, "distances_Å": {"Ti–O": 2.167}, "Hirshfeld_charge_e": 0.27, "Hirshfeld_spin": 0.95}, {"part": "OMe2", "count": 1, "distances_Å": {"Ti–O": 2.099}, "Hirshfeld_charge_e": 0.35, "Hirshfeld_spin": 0.0}], "angles_degrees": {"O–Ti–O": [83, 87, 90, 93, 94, 118, 119, 122, 177]}, "zero_point_energy_eV": 6.771, "atoms_Å": "Ti 0.000 0.000 0.000; C -2.472 -1.649 -0.944; O -1.450 -0.990 -0.227; H -2.811 -1.030 -1.791; H -2.101 -2.615 -1.322; H -3.323 -1.840 -0.273; C 1.855 -1.327 2.045; O 1.181 -0.369 1.247; H 2.784 -0.882 2.433; H 1.216 -1.632 2.888; H 2.100 -2.212 1.437; C 1.340 2.191 -1.623; O 0.406 1.195 -1.240; H 1.777 1.929 -2.599; H 2.145 2.280 -0.876; H 0.823 3.159 -1.716; C 0.902 -1.586 -2.561; O 0.936 -1.553 -1.187; H 0.248 -0.819 -3.007; H 0.681 -2.614 -2.905; H 1.955 -1.401 -2.882; C -1.215 1.158 2.582; O -0.983 1.426 1.185; C -2.075 2.128 0.561; H -1.445 2.105 3.093; H -0.291 0.730 2.985; H -2.052 0.451 2.694; H -2.986 1.511 0.596; H -1.785 2.320 -0.479; H -2.237 3.080 1.088"}}, {"species": "Ti(OMe)4(OMe2)⁻", "spin": "doublet", "⟨S²⟩_in_ωB97M-V": 0.75, "starts_relaxed": {"by the learned potential": 39, "by DFT": 3}, "in_ωB97X-D3(BJ)": {"parts": [{"part": "Ti", "count": 1, "Hirshfeld_charge_e": 0.43, "Hirshfeld_spin": 0.89}, {"part": "OMe", "count": 2, "distances_Å": {"Ti–O": 1.932}, "Hirshfeld_charge_e": -0.36, "Hirshfeld_spin": 0.01}, {"part": "OMe", "count": 1, "distances_Å": {"Ti–O": 1.947}, "Hirshfeld_charge_e": -0.39, "Hirshfeld_spin": 0.04}, {"part": "OMe", "count": 1, "distances_Å": {"Ti–O": 1.949}, "Hirshfeld_charge_e": -0.37, "Hirshfeld_spin": 0.04}, {"part": "OMe2", "count": 1, "distances_Å": {"Ti–O": 2.367}, "Hirshfeld_charge_e": 0.06, "Hirshfeld_spin": 0.02}], "angles_degrees": {"O–Ti–O": [81, 82, 98, 99, 113, 119, 121, 179]}, "zero_point_energy_eV": 6.706, "atoms_Å": "Ti 0.000 0.000 0.000; C -1.965 -2.206 -0.204; O -1.734 -0.853 0.002; H -2.807 -2.372 -0.913; H -1.080 -2.733 -0.618; H -2.239 -2.727 0.742; C 2.198 -1.407 1.436; O 1.124 -0.527 1.500; H 3.150 -0.914 1.740; H 2.060 -2.272 2.125; H 2.349 -1.818 0.417; C 1.318 2.148 -1.600; O 0.262 1.737 -0.799; H 2.013 2.823 -1.053; H 0.958 2.715 -2.489; H 1.924 1.298 -1.979; C 0.371 -1.094 -2.671; O 0.858 -1.087 -1.372; H 1.159 -1.391 -3.401; H -0.008 -0.099 -2.999; H -0.472 -1.809 -2.806; C -1.435 0.499 2.792; O -1.059 1.289 1.678; C -2.141 2.015 1.123; H -1.790 1.148 3.618; H -0.535 -0.056 3.090; H -2.228 -0.213 2.504; H -2.927 1.320 0.777; H -1.735 2.567 0.265; H -2.558 2.717 1.872"}}], "run_times": ["ωB97X-D3(BJ) relaxations of a neutral species, with its vibrations, and its single points in four functionals and with spin–orbit coupling, and its ions at that structure, its Hartree–Fock orbitals and its dipole in small fields, in PySCF, 2 runs (25 to 30 atoms): 2,380 to 2,727 s each on 16 vCPUs (Intel Xeon).", "search over the ions' shapes, conformers and spins, with the learned potential OrbMol-v2, 5 runs (5 to 30 atoms): 34 to 305 s each on 4 vCPUs (AMD EPYC).", "ωB97X-D3(BJ) relaxations of a cation, with its vibrations, and its single points in four functionals and with spin–orbit coupling, in PySCF, 2 runs (25 to 30 atoms): 931 to 7,159 s each on 16 vCPUs (AMD EPYC).", "ωB97X-D3(BJ) relaxations of an anion, with its vibrations, and its single points in four functionals and with spin–orbit coupling, in PySCF, 2 runs (25 to 30 atoms): 3,943 to 4,753 s each on 16 vCPUs (AMD EPYC, Intel Xeon).", "search over shapes, conformers and spins, with the learned potential OrbMol-v2 (25 atoms): 118 s on 4 vCPUs (AMD EPYC).", "ωB97X-D3(BJ) relaxations of an anion, with a single point in ωB97M-V, in PySCF (25 atoms): 311 s on 8 vCPUs (AMD EPYC).", "ωB97X-D3(BJ) relaxations of a neutral species, with its vibrations, and its single points in four functionals and with spin–orbit coupling, and its ions at that structure, its Hartree–Fock orbitals and its dipole in small fields, in PySCF, 2 runs (5 to 9 atoms): 64 to 190 s each on 4 vCPUs (AMD EPYC).", "ωB97X-D3(BJ) relaxations of a cation, with its vibrations, and its single points in four functionals and with spin–orbit coupling, in PySCF, 2 runs (5 to 9 atoms): 71 to 198 s each on 4 vCPUs (AMD EPYC).", "ωB97X-D3(BJ) relaxations of an anion, with its vibrations, and its single points in four functionals and with spin–orbit coupling, in PySCF (5 atoms): 70 s on 4 vCPUs (AMD EPYC).", "ωB97X-D3(BJ) relaxations of a neutral species, with its vibrations, and its single points in four functionals and with spin–orbit coupling, and its ions at that structure, its Hartree–Fock orbitals and its dipole in small fields, in PySCF (21 atoms): 1,783 s on 8 vCPUs (AMD EPYC).", "ωB97X-D3(BJ) relaxations of a cation, with its vibrations, and its single points in four functionals and with spin–orbit coupling, in PySCF (21 atoms): 2,317 s on 8 vCPUs (AMD EPYC).", "ωB97X-D3(BJ) relaxations of an anion, with its vibrations, and its single points in four functionals and with spin–orbit coupling, in PySCF (21 atoms): 3,218 s on 8 vCPUs (AMD EPYC).", "ωB97X-D3(BJ) relaxations of an anion, in PySCF (9 atoms): 27 s on 4 vCPUs (AMD EPYC)."]}